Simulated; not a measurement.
{"formula": "PtAlIrO6", "space_group": "P-31c", "property": "orbital make-up of the electronic states", "method": {"name": "r²SCAN, with Löwdin's projections of the states", "program": "our DFT code", "known_error": "In our tests on 61 crystals, our DFT code and VASP agreed within 0.05 eV on a centre and 1 point on a share nine times in ten, but another choice of orbitals often changes a share by 10 to 60% of itself, and typically moves a centre by 0.1 eV, or by 0.3 for an early metal's d and 0.7 for a metal's p."}, "notes": ["Our DFT code projects the states on free atoms' orbitals, made orthogonal by Löwdin's method, and our own script averages over energy, so counts and shares are approximate.", "A shell's centre is the mean energy of the middle 80% of its filled states, over all its element's atoms, and its marks are the means around their 10% and 90% points. Its count includes its share of the bonds, so a formally empty shell has one too.", "What a shell has below the lowest energy that is counted, as in the 2s bands of N, O and F, is left out, so its count can be short.", "Energies are from the Fermi level, and states are counted down to −12 eV. A shell may have gaps between its marks, so its centre is a mean and needn't be a level. Weight in a distant band can pull a mark far out, and the centre too.", "Densities of states are of both spins, and are converged to about 5%, except beside narrow peaks and in dips. Those at the Fermi level are averaged over about 0.1 eV, so beside a steep edge they take in its tail.", "The rest of the states lies in shells that aren't named, such as most elements' outer s, or in no orbital, as between the atoms. Most metals' empty p shells aren't projected on, so their neighbours' counts and shares take in part of that weight.", "These states are calculated without spin–orbit coupling, which would split Ir 5d and Pt 5d.", "The remaining notes are on the crystal's structure and ground state.", "Without a U, r²SCAN can turn an insulating oxide or halide with moments into a metal.", "The magnetic orders were compared without spin–orbit coupling, which is strong on Ir, and can change which is lowest.", "r²SCAN can give a metal moments that are too large, or that the real one lacks, and can choose the wrong order."], "caution": "The crystal's structure or ground state is in some doubt; see the notes after the results.", "values": {"filled_shells": {"Pt 5d": {"electrons_per_atom": 7.6, "centre_eV": -4.36, "lower_mark_eV": -7.9, "upper_mark_eV": -1.2}, "Al 3p": {"electrons_per_atom": 0.6, "centre_eV": -5.89, "lower_mark_eV": -8.2, "upper_mark_eV": -2.5}, "Ir 5d": {"electrons_per_atom": 6.5, "centre_eV": -4.3, "lower_mark_eV": -8.0, "upper_mark_eV": -0.5}, "O 2p": {"electrons_per_atom": 4.9, "centre_eV": -4.55, "lower_mark_eV": -7.9, "upper_mark_eV": -1.3}}, "states_at_the_fermi_level_per_eV_per_atom": 0.33, "mean_states_per_eV_per_atom_in_ranges_from_the_fermi_level": {"−1.5 to 0 eV": 0.45, "−0.3 to 0 eV": 0.42, "0 to 0.3 eV": 0.31, "0 to 1.5 eV": 0.17}, "shares_at_the_fermi_level_percent": {"O 2p": 50, "Ir 5d": 34, "Pt 5d": 12, "Al 3p": 1, "the rest": 3}, "states_at_the_fermi_level_per_eV_per_atom_of_its_element": {"Pt 5d": 0.36, "Al 3p": 0.017, "Ir 5d": 1.03, "O 2p": 0.25}}, "structure": {"cell": {"a": 4.941, "c": 8.453}, "sites": [["Pt", "2b", 0, 0, 0], ["Al", "2c", "1/3", "2/3", 0.25], ["Ir", "2d", "2/3", "1/3", 0.25], ["O", "12i", 0.0119, 0.3519, 0.1283]], "relaxed_in": "r²SCAN", "starting_structure": "a calculated one from the Alexandria database"}, "ground_state": {"method": "r²SCAN", "program": "our DFT code", "energy_above_hull_meV_per_atom": 84, "magnetic_order": "ferromagnetic"}, "notes_on_the_results": {"notes": ["Within 1.5 eV of the Fermi level the density of states, per eV and atom and averaged over about 0.1 eV, is highest (0.52) at −0.60 eV. Unaveraged, it is under 0.002, as in a gap or a very light band, from about +0.88 to +1.23 eV.", "The remaining notes are on the crystal's structure and ground state.", "The Ir ions lie on a symmetry axis and, by a rough count from the net moment, may have their d level partly filled. Uniform strains that split it led to no clearly lower state, but no run started from a Jahn–Teller distortion that alternates from ion to ion. So r²SCAN could have missed a gap that needs such a distortion, or an order of the orbitals or charges.", "Spin–orbit coupling takes the ground state's density of states at the Fermi level from 0.33 to 0.26 per eV per atom."]}, "run_times": {"this_property": ["Our DFT code, r²SCAN single point with density of states (18 atoms, 320 k-points, 1,800-point k-mesh for the density of states, spin-polarised): 41 s on 16 vCPUs (AMD EPYC)."]}}